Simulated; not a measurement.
{"property": "core-level binding energies and their shifts (XPS)", "surface": "bare Al(111)", "species": "MoF6 (molybdenum hexafluoride), adsorbed whole. 3 of its F are each bonded to 1 Al of the surface.", "structure_from": "r²SCAN+rVV10 in our DFT code relaxed it, after a search with a learned potential. It's the lowest structure found in which the adsorbate stays whole, but the search also met a lower product of a reaction. In that functional it lies at -3.64 eV from the clean slab and the free adsorbate.", "series": ["Core levels after adsorption of compounds of Mo on bare Al(111), changing the ligands", "Core levels after adsorption of the compounds MF6 on bare Al(111), changing the central atom M", "Core levels after adsorption of MoF6 on the close-packed faces of bare metals, changing the metal"], "slab": "The slab was cut from the bulk crystal, with 4 atomic layers. The lowest 2 are held at the bulk's places. Here its cell has 64 Al, Mo and 6 F in all, on 1.10 nm², which makes 0.91 of the added species per nm².", "definition": "A binding energy is the energy that takes one electron out of that atom's core shell, with the other electrons relaxed and the nuclei held, as in the main line of an X-ray photoelectron spectrum (XPS). It counts from the Fermi level. For a shift from a gas, the clean face's work function is added. A shift is this line less the other, so that a positive one is a higher binding energy. Its initial-state part is the change in the depth of the shell's Kohn–Sham level without a hole, and its final-state part is the rest, which is negative where the hole is better screened. Satellites, multiplets and vibrations are left out.", "method": "Plane-wave PAW DFT in VASP 6.6.1, in r²SCAN, RPBE and PBEsol, all on that one structure, with a cutoff of 450 eV, real-space projectors, Gaussian smearing of 0.15 eV, a Γ-centred 3×3 mesh, and the Coulomb kernel cut off across the vacuum. The PAW files are Al_GW, Mo_sv and F. Each energy is the difference of two self-consistent total energies, with and without the hole (ΔSCF). The hole is spherical and has no spin, and the rest of the core is frozen. The runs are spin-polarised, with a free moment. The electron goes to the Fermi level. Our own classical correction, for a charge and its mirror image with the calculated dipole, takes out the repulsion of the hole's periodic images. Charges are Bader's, from critic2, and count the hole's own. They're only a rough guide to a shift, since a hole makes its atom's basin swell, and the border between two atoms of one element moves easily. So a species' gain of Bader electrons overstates what the hole draws from the slab, most of all where its atom is bonded to the surface. A bond here is a distance within about 0.4 Å of the sum of two covalent radii.", "scale": "The calculation gives only differences, so each functional is made to match one measured line of each element, which no shift depends on: Mo 3d5/2 at 227.9 eV from the Fermi level in molybdenum (as given by the X-Ray Data Booklet); F 1s at 694.31 eV in HF gas (as given by Beach, 1985); Al 2p3/2 at 72.7 eV from the Fermi level in aluminium (as given by Preobrajenski et al., 2021).", "known_errors": "Our lab check was on faces of metals, clean and with atoms or small molecules. r²SCAN missed 19 measured shifts of the substrate's own top atoms by 0.07 eV on average, or 20% of their mean size (RPBE by 0.06 eV and PBEsol by 0.06 eV), and by 0.1 at most, and had the right sign in 15 of the 15 of 0.2 eV or more. It missed 34 binding energies by 0.20 eV on average, or 0.05% (RPBE by 0.26 eV and PBEsol by 0.27 eV), and by 0.7 at most. In a change of those from one species or surface to another it missed by 0.29 eV, or 23% of the changes' mean size. That met our own marks. It had no case like this one, with such a species on this sort of substrate, so these values' errors may be larger. A transition metal's own line in a compound is less sure: r²SCAN missed 6 measured shifts of Ti, Cr, Fe and Co between gases by 0.45 eV on average, or 18% (HSE06 by 0.30 eV). The scale of Mo is set in a metallic crystal, and carries over to other materials less well. On such scales r²SCAN's binding energies of gases were off from measurements by -0.1 to +0.1 eV for Sn, -1.2 to -0.3 eV for Ti, -1.1 to -0.3 eV for Cr, +0.3 to +0.4 eV for Fe and +0.2 to +0.9 eV for Co (at most 0.3%), and no other element was tested. A distance between such a line and another element's has that error too, and shifts between like compounds should be surer. On the molecules by which we chose the PAW files, r²SCAN's shifts differed on average from those of all-electron PySCF, whose whole core relaxes, by 0.17 eV for Mo (3%; 4 molecules; 0.04 eV in the final-state part alone), 0.03 eV for F (3%; 8 molecules; 0.01 eV in the final-state part alone) and 0.15 eV for Al (6%; 6 molecules; 0.09 eV in the final-state part alone). In tests on Al, Cu or Ru, a line moved by 0.02 eV on average and 0.07 at most with the holes twice as far apart, at the same coverage (6 holes, in PBEsol); by 0.01 eV on average and 0.02 at most with a finer k-mesh (6 holes, in PBEsol); by 0.04 eV on average and 0.14 at most with a cutoff of 600 eV and exact projectors (6 holes, in r²SCAN). At the top of a tall species the holes' distance moved one by 0.11 eV. No thicker slab of a metal was tested. No shift of a surface species from a free molecule was checked against measurements, and such a one also has the error of the face's vacuum level. The lines are for this coverage, and include the field of the species in the other cells. In three PBEsol tests outside metals, a quarter of the coverage moved a line by 0.14 to 0.37 eV, or 14 to 27% of the species' change to the vacuum level. A line also depends on its structure: bonds 0.02 Å shorter moved one molecule's Hf 4f by 0.22 eV.", "substrate": {"about": "Its own lines are of a hole in a supercell of 64 atoms of the bulk crystal, at the slab's calculated lattice. The scales' crystals have lattices of their own, so even a pure metal's line can differ a little from the one that sets its scale.", "binding_energy_eV": {"Al 2p3/2": {"r²SCAN": 72.65, "RPBE": 72.64, "PBEsol": 72.64}}, "clean_face's_work_function_eV": {"r²SCAN": 4.07, "RPBE": 3.97, "PBEsol": 4.1}, "work_function_with_the_species_in_r²SCAN_eV": 5.51}, "lines": [{"line": "Mo 3d5/2", "atom": "Mo1", "which_is": "Mo in MoF6, bonded to 6 F", "atoms_like_it_with_itself": 1, "bond_lengths_ang": {"F": [1.85, 1.86, 1.86, 2.09, 2.14, 2.15]}, "height_over_the_clean_face's_outermost_heavy_atom_ang": 3.4, "doubt": "The atom has a moment, so its measured line is split by the hole's spin, and this is only about the mean of those parts.", "binding_energy_eV": {"r²SCAN": 229.25, "RPBE": 229.31, "PBEsol": 229.34}, "shifts": [{"from": "free MoF6's Mo bonded to 6 F", "eV": {"r²SCAN": -10.35, "RPBE": -9.64, "PBEsol": -9.47}, "initial-state_part_in_r²SCAN_eV": -5.66, "final-state_part_in_r²SCAN_eV": -4.69}], "in_r²SCAN": {"bader_charge_without_and_with_the_hole_e": [2.48, 2.26], "species'_gain_of_bader_electrons_with_the_hole": 1.02, "moment_without_and_with_the_hole_muB": [1.68, 2.39], "correction_for_the_hole's_images_already_included_eV": 0.0}}, {"line": "F 1s", "atom": "F2", "which_is": "F in MoF6, bonded to Mo, and to Al of the surface", "atoms_like_it_with_itself": 3, "bond_lengths_ang": {"Mo": [2.14], "surface Al": [1.78]}, "height_over_the_clean_face's_outermost_heavy_atom_ang": 2.0, "binding_energy_eV": {"r²SCAN": 685.31, "RPBE": 685.19, "PBEsol": 685.36}, "shifts": [{"from": "free MoF6's F bonded to Mo", "eV": {"r²SCAN": -3.77, "RPBE": -3.73, "PBEsol": -3.63}, "initial-state_part_in_r²SCAN_eV": -1.75, "final-state_part_in_r²SCAN_eV": -2.02}], "in_r²SCAN": {"bader_charge_without_and_with_the_hole_e": [-0.87, -0.11], "species'_gain_of_bader_electrons_with_the_hole": 0.49, "range_of_the_like_atoms'_initial-state_shifts_from_this_one_eV": [0.0, 0.31], "correction_for_the_hole's_images_already_included_eV": 0.0}}, {"line": "F 1s", "atom": "F3", "which_is": "F in MoF6, bonded to Mo", "atoms_like_it_with_itself": 2, "bond_lengths_ang": {"Mo": [1.86]}, "height_over_the_clean_face's_outermost_heavy_atom_ang": 4.4, "doubt": "The hole draws much of an electron from the slab, although it lies over 4 Å above the surface. That state may be weak in a spectrum, whose main line would then lie higher.", "binding_energy_eV": {"r²SCAN": 683.53, "RPBE": 683.69, "PBEsol": 683.83}, "shifts": [{"from": "free MoF6's F bonded to Mo", "eV": {"r²SCAN": -5.54, "RPBE": -5.22, "PBEsol": -5.17}, "initial-state_part_in_r²SCAN_eV": -3.02, "final-state_part_in_r²SCAN_eV": -2.52}], "in_r²SCAN": {"bader_charge_without_and_with_the_hole_e": [-0.61, 0.02], "species'_gain_of_bader_electrons_with_the_hole": 0.82, "correction_for_the_hole's_images_already_included_eV": -0.06}}, {"line": "F 1s", "atom": "F4", "which_is": "F in MoF6, bonded to Mo", "atoms_like_it_with_itself": 1, "bond_lengths_ang": {"Mo": [1.85]}, "height_over_the_clean_face's_outermost_heavy_atom_ang": 4.0, "binding_energy_eV": {"r²SCAN": 683.8, "RPBE": 683.97, "PBEsol": 684.11}, "shifts": [{"from": "free MoF6's F bonded to Mo", "eV": {"r²SCAN": -5.27, "RPBE": -4.95, "PBEsol": -4.89}, "initial-state_part_in_r²SCAN_eV": -2.43, "final-state_part_in_r²SCAN_eV": -2.84}], "in_r²SCAN": {"bader_charge_without_and_with_the_hole_e": [-0.59, 0.02], "species'_gain_of_bader_electrons_with_the_hole": 0.84, "correction_for_the_hole's_images_already_included_eV": -0.02}}, {"line": "Al 2p3/2", "atom": "Al5", "which_is": "surface Al bonded to 9 Al, and to F of the species", "atoms_like_it_with_itself": 3, "bond_lengths_ang": {"Al": "2.79 to 2.99", "species F": [1.78]}, "height_over_the_clean_face's_outermost_heavy_atom_ang": 0.3, "binding_energy_eV": {"r²SCAN": 73.16, "RPBE": 73.18, "PBEsol": 73.16}, "shifts": [{"from": "the substrate's own line", "eV": {"r²SCAN": 0.51, "RPBE": 0.53, "PBEsol": 0.52}, "initial-state_part_in_r²SCAN_eV": 0.35, "final-state_part_in_r²SCAN_eV": 0.16}], "in_r²SCAN": {"bader_charge_without_and_with_the_hole_e": [0.69, -0.53], "range_of_the_like_atoms'_initial-state_shifts_from_this_one_eV": [0.0, 0.05], "correction_for_the_hole's_images_already_included_eV": 0.0}}], "agreement_of_the_functionals": {"shifts_whose_sign_they_agree_on": 5, "shifts_whose_sign_they_disagree_on": 0, "their_mean_span": "0.36 eV, or 7% of the shifts' mean size"}, "clean_face's_top_atoms'_binding_energies_in_r²SCAN_eV": ["Al bonded to 9 Al, 0.0 Å deep: 72.58", "Al bonded to 12 Al, 2.3 Å deep: 72.63"], "structure": {"about": "In Å, with z along the outward normal. The atoms with lines are numbered, and the rest of the species and the slab's nearest atoms follow.", "cell_ang": [[11.281, 0.0, 0.0], [-5.641, 9.77, 0.0], [0.0, 0.0, 22.0]], "atoms": ["Mo1 0.00 0.00 0.00", "F2 -0.11 1.60 -1.42", "F3 -1.40 0.72 1.00", "F4 1.52 0.89 0.55", "Al5 1.46 -0.88 -3.19", "F 1.34 -0.90 -1.41", "F -0.09 -1.56 1.01", "F -1.33 -0.78 -1.41", "Al -0.02 1.69 -3.20", "Al -1.49 -0.87 -3.21", "Al 2.82 -3.30 -3.46", "Al 4.24 -0.84 -3.45", "Al 2.81 1.61 -3.45", "Al -0.02 -3.30 -3.47", "Al -0.01 -0.03 -5.58", "Al 1.40 -2.44 -5.73", "Al 2.79 -0.04 -5.73", "Al 8.41 1.62 -3.47", "Al 4.20 -5.69 -3.46", "Al 1.39 4.08 -3.45", "Al 7.01 -0.84 -3.44", "Al 2.79 6.48 -3.44"]}, "run_times": ["the ground state of a slab in VASP, in PBEsol and then RPBE and then r²SCAN (71 atoms): 1,039 s on 16 vCPUs (Intel Xeon).", "a core hole of a slab in VASP, in PBEsol and then RPBE and then r²SCAN, 5 runs (71 atoms): 1,031 to 1,719 s each on 16 vCPUs (AMD EPYC, Intel Xeon)."]}